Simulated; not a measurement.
{"material": "amorphous Si₆₄Al₂₇Ti₉ oxide", "family": "silicate glasses and oxynitrides", "design": {"base": "Si", "second": "Al", "second_percent": 27, "third": "Ti", "third_percent": 9, "fourth": null, "fourth_percent": 0, "nitrogen": 0}, "nominal_atomic_percent": {"Al": 9.42, "O": 65.1, "Si": 22.34, "Ti": 3.14}, "method": "One cell of this glass, which learned potentials quenched from the melt and DFT then relaxed. One cell's values scatter about the glass's. Springs kept the hot anions from pairing. So fast a quench leaves more disorder than a real glass has, and the composition may really crystallise or unmix. VASP then calculated the cells in r²SCAN+rVV10 at one k-point, without spin. A cell counts as relaxed if no force is over 0.15 eV/Å. A learned potential proposes how the ions follow a strain or a field, and directions in which it slides are pinned. That can leave one cell's modulus a fifth too high. The moduli are Voigt's averages, an upper bound. Neighbours are counted within 1.32 times the cation's usual distance to its three nearest anions, and their means are over the cations. The mean bond length averages each kind of bond's median. The formation energy is from the elements' crystals and molecules, whose runs had their own cutoff and k-meshes, with no correction. The electrons' responses are plain r²SCAN's. The spectrum is of independent electrons on a finer mesh, with the empty bands raised by HSE06's shift. Tauc's line is fitted where α is 30,000 to 100,000 per cm, and no gap is given where it ends well below the cells' lowest transitions. The index is at 633 nm, from ε∞ in a finite field, with that spectrum's dispersion.", "check_against_measurements": {"summary": "Against measurements on dense films and bulk glasses of oxides and oxynitrides, this method's mean error, and its root-mean-square error in a change, were: density 1% low and 5% (45 cases); Young's modulus 18% low and 21% (29 cases); index 1% high and 3% (34 cases); dielectric constant κ 3% low and 37% (76 cases); Tauc gap 13% low and 23% (31 cases, and 1 with no value). Over amorphous materials of all sorts, they were 1% high and 2% for 50 bond lengths, and 1% high and 13% for 53 coordination numbers. No formation energy or thermal conductivity was compared.", "properties": {"density": {"bar": "met", "least_change_taken_as_resolved": "12%"}, "Young's modulus": {"bar": "missed, with an error in a change of 21% (23% among films), against a bar of 11% and 64% for predicting no change", "least_change_taken_as_resolved": "26%"}, "refractive index": {"bar": "missed, with an error in a change of 4.1% among films, against a bar of 3.5% and 19% for predicting no change", "least_change_taken_as_resolved": "7%"}, "dielectric constant κ": {"bar": "missed, with an error in a change of 37% (45% among films), against a bar of 15% and 90% for predicting no change", "least_change_taken_as_resolved": "57%"}, "Tauc gap": {"bar": "missed, with an error in a change of 23%, against a bar of 9% and 39% for predicting no change", "least_change_taken_as_resolved": "26%"}, "mean bond length": {"bar": "missed, with an error in a change of 2.7% among films, against a bar of 2% and 22% for predicting no change", "least_change_taken_as_resolved": "4%"}, "mean coordination number": {"bar": "missed, with an error in a change of 13% (15% among films), against a bar of 10% and 69% for predicting no change", "least_change_taken_as_resolved": "17%"}}}, "atoms_in_the_cell": {"Al": 10, "O": 67, "Si": 23, "Ti": 3}, "density_g_per_cm3": 2.347, "youngs_modulus_gpa": 65.302, "mean_coordination": 4.056, "mean_bond_length_angstrom": 1.676, "formation_energy_ev_per_atom": -3.002, "bulk_modulus_gpa": 42.639, "shear_modulus_gpa": 26.231, "failures": [], "structure_from_the_learned_potential": {"cubic_cell_side_angstrom": 11.465, "positions_angstrom": {"Al": [[10.769, 10.512, 10.475], [6.626, 2.966, 7.445], [2.824, 9.323, 2.451], [8.03, 9.396, 0.815], [2.956, 6.525, 9.98], [8.373, 2.988, 4.591], [8.74, 10.343, 6.018], [2.84, 3.362, 8.591], [11.015, 7.289, 9.555], [0.099, 1.621, 8.541]], "O": [[9.604, 11.285, 7.17], [7.974, 10.477, 2.234], [9.03, 7.063, 8.829], [7.349, 11.362, 5.862], [10.549, 0.614, 9.622], [1.455, 0.886, 7.797], [9.706, 9.398, 4.918], [10.394, 7.904, 6.878], [3.271, 1.81, 4.967], [1.074, 10.318, 10.67], [0.248, 4.218, 11.236], [4.255, 5.459, 2.421], [1.642, 5.448, 1.971], [8.718, 4.467, 8.583], [9.475, 10.479, 0.202], [1.015, 3.074, 8.973], [3.91, 10.088, 1.392], [8.832, 5.599, 11.041], [6.701, 9.634, 11.205], [7.868, 1.771, 1.325], [1.919, 9.778, 8.1], [5.379, 9.215, 6.015], [0.991, 1.771, 3.889], [8.367, 6.376, 6.229], [1.581, 7.694, 9.649], [4.717, 3.965, 4.626], [2.913, 7.656, 2.524], [11.038, 3.263, 2.402], [10.155, 2.407, 7.829], [7.901, 8.859, 6.987], [11.321, 5.634, 9.033], [1.212, 10.836, 5.7], [7.075, 1.91, 4.156], [8.427, 7.773, 1.117], [5.785, 3.363, 2.214], [10.233, 4.653, 6.28], [7.455, 1.849, 8.463], [10.674, 7.407, 11.231], [11.003, 9.099, 9.244], [10.169, 5.843, 1.787], [6.12, 7.063, 7.287], [5.888, 9.362, 8.653], [3.999, 2.344, 9.314], [3.283, 6.519, 0.174], [3.21, 9.598, 4.499], [10.299, 6.741, 4.532], [0.784, 8.379, 5.087], [4.241, 6.453, 8.863], [5.547, 2.038, 6.258], [10.472, 0.691, 2.454], [8.596, 4.659, 4.157], [3.603, 11.047, 6.694], [5.815, 2.359, 11.236], [2.931, 0.592, 2.604], [5.151, 11.419, 4.585], [1.265, 9.916, 3.009], [5.761, 4.429, 7.74], [8.076, 3.258, 6.39], [6.737, 5.962, 9.563], [7.965, 10.813, 9.315], [5.439, 0.14, 9.829], [9.875, 2.144, 4.519], [2.34, 4.884, 9.559], [3.596, 0.938, 0.036], [3.127, 3.138, 2.738], [3.279, 3.521, 6.932], [5.472, 0.771, 1.825]], "Si": [[2.543, 1.845, 3.521], [6.271, 2.096, 1.317], [6.348, 0.896, 5.137], [6.474, 10.369, 9.814], [3.029, 6.291, 1.735], [8.304, 5.691, 9.553], [3.996, 0.215, 1.433], [6.209, 8.656, 7.264], [4.139, 2.924, 5.739], [2.026, 11.055, 7.096], [4.712, 1.462, 10.432], [4.504, 3.994, 2.988], [8.877, 7.507, 7.245], [5.639, 5.914, 8.354], [10.67, 8.149, 5.256], [0.734, 4.514, 9.753], [9.393, 3.719, 7.301], [9.379, 5.578, 5.184], [4.344, 10.323, 5.455], [10.947, 1.962, 3.354], [1.498, 9.729, 4.566], [1.213, 9.282, 9.447], [9.496, 6.712, 0.612]], "Ti": [[8.855, 0.703, 8.516], [0.083, 4.721, 1.529], [8.95, 0.298, 1.588]]}}, "structure_relaxed_by_dft": {"cubic_cell_side_angstrom": 11.467, "positions_angstrom": {"Al": [[10.764, 10.52, 10.464], [6.63, 2.966, 7.449], [2.845, 9.312, 2.482], [8.024, 9.4, 0.806], [2.949, 6.53, 9.979], [8.376, 2.99, 4.596], [8.744, 10.356, 6.036], [2.825, 3.371, 8.6], [11.009, 7.298, 9.535], [0.094, 1.627, 8.535]], "O": [[9.622, 11.301, 7.175], [7.98, 10.481, 2.229], [9.017, 7.072, 8.833], [7.348, 11.374, 5.891], [10.552, 0.624, 9.625], [1.455, 0.897, 7.797], [9.712, 9.412, 4.934], [10.394, 7.902, 6.888], [3.266, 1.81, 4.984], [1.068, 10.326, 10.659], [0.236, 4.24, 11.237], [4.262, 5.444, 2.407], [1.646, 5.429, 1.979], [8.725, 4.475, 8.579], [9.466, 10.476, 0.185], [1.004, 3.08, 8.977], [3.93, 10.067, 1.409], [8.852, 5.592, 11.041], [6.693, 9.665, 11.207], [7.883, 1.768, 1.311], [1.907, 9.783, 8.083], [5.379, 9.214, 6.016], [0.995, 1.764, 3.875], [8.367, 6.383, 6.226], [1.58, 7.699, 9.638], [4.72, 3.957, 4.625], [2.91, 7.643, 2.543], [11.02, 3.248, 2.395], [10.157, 2.416, 7.832], [7.902, 8.872, 6.991], [11.312, 5.644, 9.018], [1.215, 10.855, 5.69], [7.083, 1.907, 4.158], [8.429, 7.775, 1.092], [5.802, 3.351, 2.224], [10.232, 4.659, 6.273], [7.457, 1.862, 8.479], [10.685, 7.407, 11.216], [10.998, 9.108, 9.234], [10.185, 5.857, 1.791], [6.139, 7.066, 7.306], [5.879, 9.364, 8.654], [3.97, 2.351, 9.338], [3.262, 6.52, 0.175], [3.213, 9.606, 4.493], [10.302, 6.752, 4.537], [0.79, 8.388, 5.103], [4.245, 6.449, 8.874], [5.548, 2.039, 6.261], [10.467, 0.676, 2.473], [8.596, 4.658, 4.153], [3.606, 11.053, 6.692], [5.805, 2.354, 11.244], [2.961, 0.567, 2.633], [5.161, 11.423, 4.583], [1.271, 9.909, 3.005], [5.773, 4.432, 7.736], [8.074, 3.254, 6.391], [6.738, 5.951, 9.577], [7.958, 10.815, 9.284], [5.432, 0.15, 9.813], [9.884, 2.153, 4.537], [2.327, 4.893, 9.559], [3.6, 0.916, 0.052], [3.145, 3.114, 2.733], [3.289, 3.53, 6.948], [5.491, 0.757, 1.824]], "Si": [[2.553, 1.83, 3.528], [6.283, 2.089, 1.316], [6.351, 0.902, 5.147], [6.468, 10.38, 9.804], [3.029, 6.284, 1.741], [8.308, 5.692, 9.557], [4.014, 0.193, 1.448], [6.213, 8.66, 7.266], [4.14, 2.927, 5.748], [2.026, 11.068, 7.09], [4.699, 1.459, 10.438], [4.514, 3.982, 2.985], [8.869, 7.513, 7.246], [5.643, 5.912, 8.364], [10.676, 8.159, 5.266], [0.718, 4.525, 9.748], [9.394, 3.724, 7.297], [9.377, 5.586, 5.177], [4.351, 10.328, 5.454], [10.948, 1.953, 3.363], [1.496, 9.737, 4.566], [1.211, 9.288, 9.437], [9.51, 6.716, 0.605]], "Ti": [[8.855, 0.714, 8.522], [0.078, 4.714, 1.535], [8.96, 0.291, 1.576]]}}, "run_times": ["melt and quench on the learned potential PET-MAD-S 1.6 (with VASP's single points, to correct its pressure), 6 runs (98 to 103 atoms): 6,575 to 6,959 s each on 4 vCPUs (AMD EPYC).", "r²SCAN+rVV10 relaxation in VASP, 6 runs (98 to 103 atoms): 387 to 978 s each on 16 vCPUs (AMD EPYC, Intel Xeon).", "r²SCAN response to a field in VASP, 4 runs (98 to 103 atoms): 806 to 2,066 s each on 16 vCPUs (AMD EPYC, Intel Xeon).", "r²SCAN response to a field in VASP (again, by damped steps, as the Born charges had missed their sum rule), 4 runs (98 to 103 atoms): 1,167 to 2,447 s each on 16 vCPUs (AMD EPYC, Intel Xeon).", "r²SCAN+rVV10 force constants in VASP, 4 runs (98 to 103 atoms): 541 to 666 s each on 16 vCPUs (AMD EPYC, Intel Xeon).", "r²SCAN+rVV10 elastic constants in VASP, 6 runs (98 to 103 atoms): 732 to 1,309 s each on 16 vCPUs (AMD EPYC, Intel Xeon).", "HSE06 levels in VASP, 4 runs (98 to 103 atoms): 135 to 204 s each on 16 vCPUs (AMD EPYC, Intel Xeon).", "r²SCAN optical spectrum in VASP, 4 runs (98 to 103 atoms): 500 to 772 s each on 16 vCPUs (AMD EPYC)."]}